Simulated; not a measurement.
{"formula": "Ba2PdCu3Ge4", "space_group": "P-4m2", "property": "Bader charges", "method": {"name": "r²SCAN, with Bader's analysis of the density", "program": "our DFT code", "known_error": "In our tests on over 100 crystals, our DFT code's and VASP's mean charges of an element differed by 0.01 e in the median, and by about 0.3 e at most, in perchlorates, where our DFT code's match a calculation with all the electrons."}, "notes": ["Sites are numbered by element in the order of the structure's list, and are given only where an element's atoms differ by 0.05 e or more.", "A Bader charge is not an oxidation state: in a salt it's usually smaller, and in an alloy it also counts how the atoms share the space.", "Our own script averages the atoms' charges, and gives any maximum of the density on a bond between two like atoms of a non-metal or metalloid to those atoms.", "Electrons between the atoms, as in an electride, count as an atom's unless the density has a maximum there."], "values": {"mean_charges_e": {"Ba": 1.25, "Pd": -0.59, "Cu": -0.19, "Ge": -0.33}, "charges_of_unlike_sites_e": {"Cu1": -0.11, "Cu2": -0.24}, "mean_basin_volumes_Å3": {"Ba": 24.6, "Pd": 20.6, "Cu": 16.4, "Ge": 21.3}}, "structure": {"cell": {"a": 4.424, "c": 10.431}, "sites": [["Ba", "2g", 0, 0.5, 0.2511], ["Pd", "1a", 0, 0, 0], ["Cu", "1b", 0.5, 0.5, 0], ["Cu", "2g", 0, 0.5, 0.6185], ["Ge", "1c", 0.5, 0.5, 0.5], ["Ge", "1d", 0, 0, 0.5], ["Ge", "2g", 0, 0.5, 0.8831]], "relaxed_in": "r²SCAN", "starting_structure": "a calculated one from the Alexandria database"}, "ground_state": {"method": "r²SCAN", "program": "our DFT code", "energy_above_hull_meV_per_atom": 76, "magnetic_order": "none"}, "run_times": {"this_property": ["Our DFT code, r²SCAN single point with Bader charges (10 atoms, 432 k-points): 42 s on 4 vCPUs (AMD EPYC)."]}}